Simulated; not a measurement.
{"formula": "WRuPt4", "space_group": "C2/m", "property": "plasma frequency and Fermi velocity", "method": {"name": "r²SCAN", "program": "The DFT code and BoltzTraP2 26.3.1", "known_error": "In our tests on 28 metals, its plasma frequencies missed the measured ones by 13% in the median and were mostly too high, most of all in the magnets Fe and FeSn, at 1.7 and 2.6 times the measured."}, "notes": ["BoltzTraP2 interpolated the bands from 1686 irreducible k-points. The sums over the Fermi surface are at 300 K, without spin–orbit coupling. The plasma frequency is Drude's, unscreened. All electrons are taken to have one mean free path λ, which isn't calculated. Correlations that make electrons heavier are left out.", "These are the figures of the magnetic order that is given, and can change much with that order."], "caution": "The crystal's structure or ground state is in some doubt; see the notes after the results.", "structure": {"cell": {"a": 4.798, "b": 8.28, "c": 4.791, "beta": 109.91}, "sites": [["W", "2a", 0, 0, 0], ["Ru", "2d", 0, 0.5, 0.5], ["Pt", "4g", 0, 0.3364, 0], ["Pt", "4h", 0, 0.1626, 0.5]], "relaxed_in": "r²SCAN", "starting_structure": "a calculated one from the Alexandria database"}, "values": {"plasma_frequency_eV": 4.28, "rms_fermi_velocity_1e5_m_per_s": 3.54, "resistivity_times_mean_free_path_1e-16_ohm_m2": 10.4, "lowest_plasma_frequency_eV": 3.93, "highest_plasma_frequency_eV": 4.5, "resistivity_times_mean_free_path_along_best_axis_1e-16_ohm_m2": 9.63, "resistivity_times_mean_free_path_along_worst_axis_1e-16_ohm_m2": 12.0, "spin_polarisation_of_current_percent": 5}, "ground_state": {"method": "r²SCAN", "program": "dft", "energy_above_hull_meV_per_atom": 39, "magnetic_order": "ferromagnetic", "kind_of_order_is_decided_in_this_method": false}, "notes_on_the_results": {"notes": ["The plasma frequency is 4.50 eV at 11° from the normal to the bc plane, 4.40 along b and 3.93 at 11° from c, with a root mean square of 4.28.", "The resistivity times λ is 9.63 × 10⁻¹⁶ Ω m² at 2° from the normal to the bc plane, 9.73 along b and 12.0 at 2° from c, with a harmonic mean of 10.4.", "The mean plasma frequency is 3.10 eV for the majority spin and 2.95 eV for the minority spin, which add in squares. In these sums the two spins have 0.55 and 0.29 states per eV and atom, with root-mean-square velocities of 3.17 and 4.15 × 10⁵ m/s. With one relaxation time, the current's spin polarisation is 5%, in favour of the majority spin.", "The remaining notes are on the crystal's structure and ground state.", "The magnetic order is undecided, since the lowest states are too close to rank with confidence. DFT often gives a metal weak moments that the real one lacks, so this one's may not be real.", "The ground state leaves out spin–orbit coupling, which is strong on Ru, and can change or remove the moments, and with them the order and any gap.", "A further run with spin–orbit coupling ended with markedly other moments than the ground state's, which may or may not be the coupling's doing."]}, "run_times": {"this_property": ["r²SCAN single point with band energies, 7 runs (6 atoms, 1,080 k-points, spin-polarised): from 15 s (bands at 222 k-points) to 36 s (bands at 320 k-points) on 16 vCPUs, summing to 3.2 min.", "BoltzTraP2, band interpolation and Boltzmann transport, 3 runs (6 atoms): from 8 s (14 bands, 222 irreducible k-points) to 20 s (13 bands, 1,686 irreducible k-points) on 4 vCPUs (Intel Xeon), summing to 41 s.", "Together these used 54 vCPU-minutes."]}}